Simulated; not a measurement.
{"formula": "Ca2VO3", "space_group": "P-3m1", "property": "lattice thermal conductivity", "of": {"temperature_K": 300}, "method": {"name": "the phonons' Boltzmann equation with three-phonon, four-phonon and isotope scattering but none by spins, and wave-like tunnelling between branches, on forces from r²SCAN+U", "program": "The DFT code, phono3py 4.13 and FourPhonon 1.3, with our own scripts for the force constants", "known_error": "In our test of r²SCAN near 300 K on 44 crystals that are bonded in three dimensions, it lay typically 13% above single crystals' measured values and 50% above polycrystals', and one in ten was off by a factor of 2. None of those was a metal or a magnet, or held hydrogen."}, "notes": ["The crystal is taken as perfectly ordered, and any mixing of its elements on one kind of site, as in a solid solution, would usually lower the conductivity, and greatly if their masses differ widely.", "The conductivity is a mean over directions, for the perfect lattice as it is at 0 K, whether or not that survives to this temperature.", "The force constants were fitted to the forces in 32 randomly displaced supercells, with Born charges found by perturbation theory with PBEsol+U, on the crystal as relaxed in that, with a U of 2.4 eV on V.", "The strongest bonds set the cubic forces' share, which says little of a loosely held atom.", "The carriers' medians are weighted by the heat that each mode carries, and that of the free path needn't be the product of the other two. These medians follow whichever modes still carry the heat, so more scattering can raise them.", "Branches are counted from the lowest at each wavevector.", "The phonons' mesh has 2,023 wavevectors, and a listed mode's share of the heat is that of all its equivalent wavevectors together. The modes nearest Γ also stand for the longer waves that the mesh misses, so their shares, and those of the lowest frequencies, depend on the mesh.", "Tunnelling between branches is in the conductivity, and is left out of the shares of the heat and of the medians.", "The grains' walls are taken to scatter every phonon. The values by axis within one grain have the bulk crystal's tunnelling.", "An element's sites are numbered in the order in which the structure lists them.", "The heat capacity and the diffusivity too are the vibrations' alone.", "Wavevectors q are in the reciprocal axes of the conventional cell.", "The remaining notes are on the crystal's structure and ground state.", "In our tests on oxides, the gap in r²SCAN with a U missed measured ones by 0.5 eV on average, and was about as often too wide as too narrow.", "r²SCAN+U can choose the wrong magnetic order, or give one to a crystal that really has none."], "caution": "The crystal's structure or ground state is in some doubt; see the notes after the results.", "values": {"conductivity_W_per_m_K": 26, "conductivity_by_axis_W_per_m_K": {"a": 27, "b": 27, "c": 24}, "isotopically_pure_conductivity_W_per_m_K": 27, "conductivity_in_100_nm_grains_W_per_m_K": 16, "conductivity_by_axis_within_one_100_nm_grain_W_per_m_K": {"a": 18, "b": 18, "c": 13}, "frequency_below_which_heat_is_carried_in_100_nm_grains_cm-1": {"50%": 187, "90%": 291}, "percent_of_heat_by_the_lowest_three_branches_in_100_nm_grains": 51, "lattice_thermal_diffusivity_mm2_per_s": 9.4, "isochoric_heat_capacity_MJ_per_m3_K": 2.76, "heat_carriers": {"median_free_path_nm": 34, "median_speed_km_per_s": 4.1, "median_lifetime_ps": 7.6, "percent_of_heat_capacity_that_carries_half_the_heat": 2.4}, "frequency_below_which_heat_is_carried_cm-1": {"50%": 133, "90%": 263}, "percent_of_heat_by_frequency_cm-1": {"0 to 50": 14, "50 to 100": 25, "100 to 150": 16, "150 to 200": 14, "200 to 250": 17, "250 to 300": 8, "300 to 350": 3, "over 350": 2}, "percent_of_heat_by_branch": {"1": 30, "2": 16, "3": 19, "4": 6, "5": 6, "6": 7, "7 to 18": 16}, "modes_that_carry_the_most_heat": [{"branch": 3, "at": "q = (0, 0, 1/7)", "equivalent_wavevectors": 2, "frequency_cm-1": 47, "speed_km_per_s": 7.8, "lifetime_ps": 160, "percent_of_heat": 3.8}, {"branch": 1, "at": "q = (1/17, 0, 1/7)", "equivalent_wavevectors": 6, "frequency_cm-1": 40, "speed_km_per_s": 4.4, "lifetime_ps": 190, "percent_of_heat": 3.8}, {"branch": 2, "at": "q = (1/17, 0, 1/7)", "equivalent_wavevectors": 6, "frequency_cm-1": 41, "speed_km_per_s": 4.5, "lifetime_ps": 150, "percent_of_heat": 3.2}, {"branch": 3, "at": "q = (1/17, 0, 0)", "equivalent_wavevectors": 6, "frequency_cm-1": 55, "speed_km_per_s": 7.9, "lifetime_ps": 34, "percent_of_heat": 2.6}, {"branch": 1, "at": "q = (1/17, 1/17, 0)", "equivalent_wavevectors": 6, "frequency_cm-1": 51, "speed_km_per_s": 4.3, "lifetime_ps": 140, "percent_of_heat": 2.4}, {"branch": 3, "at": "q = (0, 1/17, 1/7)", "equivalent_wavevectors": 6, "frequency_cm-1": 70, "speed_km_per_s": 7.6, "lifetime_ps": 32, "percent_of_heat": 1.9}, {"branch": 1, "at": "q = (1/17, 1/17, 2/7)", "equivalent_wavevectors": 12, "frequency_cm-1": 76, "speed_km_per_s": 4.3, "lifetime_ps": 54, "percent_of_heat": 1.6}, {"branch": 1, "at": "q = (0, 1/17, 2/7)", "equivalent_wavevectors": 6, "frequency_cm-1": 62, "speed_km_per_s": 4.4, "lifetime_ps": 88, "percent_of_heat": 1.4}], "heat_capacity_weighted_anharmonic_linewidth_percent_of_frequency": 0.84, "cubic_forces_at_classical_thermal_displacements_percent_of_harmonic": 15, "four_phonon_percent_of_heat_carrying_phonons_scattering": 7, "tunnelling_percent_of_conductivity": 1}, "structure": {"cell": {"a": 3.285, "c": 7.888}, "sites": [["Ca", "2d", "1/3", "2/3", 0.3215], ["V", "1a", 0, 0, 0], ["O", "1b", 0, 0, 0.5], ["O", "2d", "1/3", "2/3", 0.8547]], "relaxed_in": "r²SCAN+U (U = 1 eV on V)", "starting_structure": "a calculated one from the Open Quantum Materials Database"}, "ground_state": {"method": "r²SCAN+U", "program": "dft", "energy_above_hull_meV_per_atom": 27, "magnetic_order": "antiferromagnetic"}, "notes_on_the_results": {"notes": ["The forces are those of the antiferromagnetic state that was calculated, at 0 K. Its spins then have less symmetry than the crystal, so the fit averages the force constants over their domains, and misses the harmonic forces by 4.0%. Heat that the spins carry is left out, and so is their scattering of phonons. That scattering would lower the lattice's part, above all where the spins are disordered. In our test at 300 K, MnF₂, MnO and MnTe, and NiO and Fe₂O₃ with a U, came out at 0.7 to 1.4 times their measured conductivities, but Cr₂O₃ at 3.4 times.", "The conductivity would be 8% higher without four-phonon scattering, and 2% lower in the relaxation-time approximation.", "Our own correction for the longest sound waves, which phono3py's mesh samples poorly, gives 8% of the conductivity.", "By the fitted force constants, the lowest optical mode at Γ is 176 cm⁻¹, moving the atoms mostly perpendicular to c, with 94% of its kinetic energy on Ca; and the lowest mode of the waves that double the cell, at A, is 93 cm⁻¹, moving the atoms mostly perpendicular to c, with 51% of its kinetic energy on V, 27% on Ca and 23% on O (23% on O2).", "A separate calculation of its harmonic spectrum, by frozen waves, found no imaginary mode at its own wavevectors.", "The remaining notes are on the crystal's structure and ground state.", "The lowest calculated mixture of competing phases rests on the fitted energy of V, with which that metal's compounds are usually off by 0.1 eV for each of its atoms, and seldom by over 0.3. Alloys and other metal-rich compounds of V are left out in r²SCAN+U, and one of them might lower the mixture.", "A non-collinear magnetic order, of which none was calculated, is likely to be lower.", "In its magnetic order, a distortion shifts atoms by up to 0.03 Å, which is averaged out in the structure that is given."]}, "run_times": {"this_property": ["Drawing of randomly displaced supercells: 1 s on 4 vCPUs (Intel Xeon).", "r²SCAN+U single point, 28 runs (spin-polarised): from 12 s (72 atoms, 4 k-points) to 64 s (120 atoms, 6 k-points) on 16 vCPUs, summing to 13 min.", "r²SCAN+U single point, 6 runs (spin-polarised): from 3 s (96 atoms, 4 k-points) to 5 s (120 atoms, 6 k-points) on one H100 GPU, summing to 25 s.", "r²SCAN+U single point, 2 runs (spin-polarised): 54 s (120 atoms, 2 k-points) and 73 s (72 atoms, 2×2×2 k-mesh) on 4 vCPUs (AMD EPYC 9R45).", "PBEsol+U single point, 2 runs (24 atoms, spin-polarised): 19 s (36 k-points) and 73 s (150 k-points) on 4 vCPUs (Intel Xeon Platinum 8488C).", "PBEsol+U relaxation (24 atoms, 36 k-points, spin-polarised, 5 steps): 21 s on 4 vCPUs (AMD EPYC).", "PBEsol+U single point with band energies, 3 runs (24 atoms, 150 k-points, spin-polarised): from 32 s (bands at 10 k-points) to 87 s (bands at 95 k-points) on 4 vCPUs, summing to 2.8 min.", "PBEsol+U single point with band energies (24 atoms, 150 k-points, bands at 69 k-points, spin-polarised): 4 s on one H100 GPU.", "PBEsol+U single point with band energies (24 atoms, 150 k-points, bands at 6 k-points, spin-polarised): 12 s on 16 vCPUs (AMD EPYC).", "PBEsol+U DFPT permittivity and Born charges with their ground state (24 atoms, 48 k-points, 192-point k-mesh for the field's response in a reduced basis, spin-polarised): 2.8 min on 16 vCPUs (AMD EPYC).", "phono3py and FourPhonon, phonon Boltzmann transport with three-phonon scattering and randomly sampled four-phonon processes, after a fit of force constants to given forces (6 atoms, 2,023 three-phonon q-points): 3.9 min on 16 vCPUs (AMD EPYC).", "Together these used 5.7 vCPU-hours and 28 s of an H100."]}}